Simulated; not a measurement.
{"formula": "MgO", "space_group": "Fm-3m", "property": "a dopant's or impurity's charge states, levels and formation energy", "of": {"defect": "Er on Mg's site"}, "series": ["Guests on Mg's site in MgO (Fm-3m)", "Er on Mg's site in different crystals"], "results": {"r²SCAN": {"method": {"name": "r²SCAN supercell at one k-point, searched from several starting structures in PBEsol, corrected for its size, and set against HSE06's band edges, with the energies of the states that are stable or nearly so from a larger supercell of 160 atoms, with the 4f electrons of Er held in the core, as many as Er³⁺ has", "program": "VASP 6.6.1 for the supercells and the alignment of the band edges, and our DFT code for the host's permittivities, gap in HSE06 and competing phases, with our own scripts for the search, the relaxations and the size correction", "known_error": "As it's run here, 16 levels of single donors were 0.12 eV from measured ones on average, or 39% of their mean depth. It gave no value for 4 more, which may be the harder ones. The tests of the method as it's run here weren't blind: the calculation, and our rules for which values count, were refined after results on those cases had been seen, though nothing was fitted to them. With earlier builds and no larger supercell, a blind test missed our pass mark on 20 donors, whose depths were 0.15 eV from measured ones on average (75% of the mean depth). Any level at which the 4f shell of Er gains or loses an electron is missing, and so is any charge that needs one. Formation energies were checked only for 8 interstitial 3d metals in Si, and were 0.43 eV (16%) from measured ones on average, and mostly too low.", "formation_energies": "They are VASP's, all raised by 0.38 eV, which is our DFT code's difference from it on single points at a charge of +1, each with its own elements. That is because VASP's PAW files here are lighter. At a charge of 0 the shifted energy still lies about 0.11 eV above our DFT code's. The codes' difference can change with the guest's valence and bonds, so at another charge most of that shift may not apply."}, "values": {"host_band_gap_in_HSE06_eV": 6.54, "stable_charges": [1, 0], "further_charges_may_be_stable": true, "transition_levels": [{"charges": "+1/0", "rests_on": "the carrier's orbital in the distorted cell without it, which avoids self-interaction", "above_valence_band_eV": 6.29, "below_conduction_band_eV": 0.25, "kind": "electron localised at the defect"}], "formation_energy_with_fermi_level_at_valence_band_top_eV": {"+1": -3.71, "0": 2.58}, "formation_energy_with_fermi_level_in_mid_gap_eV": -0.44, "growth_for_these_energies": {"chemical_potentials_from_elements_at_0_K_eV": {"Er": 0.0, "Mg": 0.0}}, "unpaired_electrons_outside_4f_shells": {"+1": 0, "0": 1}, "capture_of_a_carrier": {"charge_before": 0, "captures": "hole", "zero_phonon_line_eV": 6.29, "relaxation_energy_eV": 1.3, "mean_phonon_energy_meV": 72, "huang_rhys_factor": 18.1, "classical_barrier_to_nonradiative_capture_eV": 4.76, "emission_peak_if_radiative_eV": 4.98, "emission_width_at_300_K_eV": 0.77}}, "bader_charges": {"method": "Bader's partition of r²SCAN's density in our DFT code, on VASP's structures and spins, in units of e. They are usually much smaller than formal charges.", "by_the_cell's_charge": {"+1": {"guest": 2.07, "atom_that_it_replaces": 1.74, "nearest_neighbours": [{"element": "O", "count": 6, "mean_charge": -1.66, "in_the_perfect_crystal": -1.74}]}}}, "second_code": {"method": "Our DFT code repeated the stable states in r²SCAN as single points on VASP's structures and spins, with its own PAW files and its own energies of the elements. It then searched each for a lower electronic state, with the spin free and the atoms held. The structures, the band edges, any change in a larger supercell and any hydrogen-like estimate are taken from the first calculation, so those aren't checked. For a localised carrier only the closed shell at its structure was repeated, since its energy is taken from that.", "levels_above_valence_band": {"(+1/0)": {"VASP_eV": 6.29, "dft_eV": 6.17, "difference_as_percent_of_the_gap": -1.7}}, "formation_energy_from_the_elements_in_mid_gap": {"VASP_eV": -0.82, "dft_eV": -0.44, "difference_as_percent": 46.3}, "search_by_charge": {"+1": "It found no state more than 0.05 eV lower."}}}, "HSE06": {"method": {"name": "HSE06 supercell at one k-point, with the atoms relaxed from where r²SCAN left them after a search in PBEsol, and corrected for its size, with r²SCAN's changes of energy in a larger supercell of 160 atoms, with the 4f electrons of Er held in the core, as many as Er³⁺ has", "program": "Our DFT code, after the semilocal runs in VASP 6.6.1, with our own scripts for the search, the relaxations and the size correction", "known_error": "As it's run here, 19 levels of single donors were 0.10 eV from measured ones on average, or 32% of their mean depth. It gave no value for 1 more, which may be the harder ones. The tests of the method as it's run here weren't blind: the calculation, and our rules for which values count, were refined after results on those cases had been seen, though nothing was fitted to them. With an earlier build of VASP, no larger supercell and the atoms held, a blind test missed our pass mark on 20 donors, whose depths were 0.13 eV from measured ones on average (59% of the mean depth). Any level at which the 4f shell of Er gains or loses an electron is missing, and so is any charge that needs one."}, "values": {"host_band_gap_eV": 6.54, "stable_charges": [1, 0], "further_charges_may_be_stable": true, "transition_levels": [{"charges": "+1/0", "rests_on": "a hydrogen-like model with r²SCAN's band mass", "above_valence_band_eV": 6.49, "below_conduction_band_eV": 0.05, "kind": "shallow donor"}]}}, "DD-RSH-CAM": {"method": {"name": "DD-RSH-CAM supercell at one k-point, with the atoms relaxed from where r²SCAN left them after a search in PBEsol, and corrected for its size, with r²SCAN's changes of energy in a larger supercell of 160 atoms, with the 4f electrons of Er held in the core, as many as Er³⁺ has", "program": "Our DFT code, after the semilocal runs in VASP 6.6.1, with our own scripts for the search, the relaxations and the size correction", "known_error": "As it's run here, 20 levels of single donors were 0.15 eV from measured ones on average, or 50% of their mean depth, and mostly too deep. The tests of the method as it's run here weren't blind: the calculation, and our rules for which values count, were refined after results on those cases had been seen, though nothing was fitted to them. With an earlier build of VASP, no larger supercell and the atoms held, a blind test missed our pass mark on 17 donors, whose depths were 0.19 eV from measured ones on average (79% of the mean depth). Any level at which the 4f shell of Er gains or loses an electron is missing, and so is any charge that needs one."}, "values": {"host_band_gap_eV": 8.53, "stable_charges": [1, 0], "further_charges_may_be_stable": true, "transition_levels": [{"charges": "+1/0", "above_valence_band_eV": 8.45, "below_conduction_band_eV": 0.07}]}}}, "agreement": "The functionals r²SCAN, HSE06 and DD-RSH-CAM agree that this defect can turn positive (a donor level), and that it is stable at a charge of +1 and 0. A level counts here however deep it is, and needn't dope the crystal. Further charges may be stable in each. The one level that can be compared is (+1/0): r²SCAN, HSE06 and DD-RSH-CAM put it 96%, 99% and 99% of the way up their gaps, and differ by 3% of the gap. In HSE06 it is taken as shallow, with a hydrogen-like model's depth. These results aren't independent: the hybrids start from r²SCAN's structures and spins, or from each other's, and try no other charge, and r²SCAN takes HSE06's band edges.", "formation_energy_from_the_elements_in_mid_gap": {"about": "The guest comes from its element at 0 K, and any atom that it replaces returns to its own, so no compound limits their chemical potentials. The Fermi level is in the middle of HSE06's gap, and each method has its own lowest charge there. The elements have r²SCAN's structures and magnetic orders in each method, but for weak moments and moves worth under 0.05 eV, and any change that r²SCAN found in a larger supercell is added in each. Unless it's noted otherwise, the r²SCAN and rev-vdW-DF2 values are VASP's, shifted by our DFT code's difference from it on single points in r²SCAN. The HSE06 value comes from the same code and supercells as its levels, with no dispersion forces. The rev-vdW-DF2 value comes from single points in VASP on r²SCAN's structures and spins, at each charge within 0.5 eV of the lowest in r²SCAN. HSE06's and rev-vdW-DF2's formation energies haven't been checked against measurements. The shift of VASP's values is 0.38 eV upwards. The 4f electrons of Er are held in the core, in the metal too, which may move all these values alike by some tenths of an eV.", "r²SCAN": {"program": "VASP, shifted towards our DFT code", "charge": 1, "energy_eV": -0.44}, "HSE06": {"program": "our DFT code", "charge": 1, "energy_eV": -0.4, "by_charge_with_fermi_level_at_valence_band_top_eV": {"+1": -3.67}}, "rev-vdW-DF2": {"program": "VASP, shifted towards our DFT code", "charge": 1, "energy_eV": -0.19}, "agreement": {"on_the_sign": "they agree", "spread_eV": 0.25, "spread_as_percent_of_the_mean_size": 73}}, "explaining_quantities": {"about": "These are for the first supercell, and the charges that came out stable, except those whose energy is only an estimate. Each functional relaxes from the last one's structure, and stops once it's predicted to gain under 8 meV more (16 in r²SCAN, after its first step), so distances may be a few hundredths of an Å off its own minimum, or still the last one's. One k-point can split bonds that should be equal, by as much as 6% for a soft centre in a narrow gap, and so a splitting of that size doesn't show a real distortion. A guest's move off its site may be false too. Orbitals are Kohn–Sham ones at the supercell's one k-point, which misses the band edges, and count from that functional's own valence-band top with no correction for the cell's charge, so they aren't transition levels. The nearest atoms needn't all be bonded.", "host_band_edges_on_r²SCAN's_structure_with_the_mean_potentials_aligned": {"r²SCAN": {"valence_band_top_eV": 0.0, "conduction_band_bottom_eV": 5.66}, "HSE06": {"valence_band_top_eV": -0.84, "conduction_band_bottom_eV": 5.7}}, "host_static_permittivity_in_r²SCAN_principal_values": [9.8, 9.8, 9.8], "r²SCAN": {"moments_and_shares": "within VASP's atomic spheres", "nearest_atoms_of_the_replaced_atom_Å": {"O": [2.1, 2.1, 2.1, 2.1, 2.1, 2.1]}, "by_charge": {"+1": {"no_atom_moved_in_this_functional": true, "nearest_atoms_Å": {"O": [2.17, 2.17, 2.17, 2.17, 2.17, 2.17]}, "guest_off_its_site_Å": 0.0, "largest_move_of_a_host_atom_Å": 0.07, "the_cell's_moment_μB": 0, "highest_filled_orbital": {"eV": -0.23, "percent_on_the_guest": 0}, "lowest_empty_orbital": {"eV": 6.27, "percent_on_the_guest": 3}}, "0": {"nearest_atoms_Å": {"O": [2.22, 2.22, 2.23, 2.24, 2.24, 2.24]}, "guest_off_its_site_Å": 0.06, "largest_move_of_a_host_atom_Å": 0.19, "percent_of_the_trapped_carrier_on_the_guest": 66}}}, "HSE06": {"moments_and_shares": "Hirshfeld's and Voronoi's, in our DFT code", "nearest_atoms_of_the_replaced_atom_Å": {"O": [2.1, 2.1, 2.1, 2.1, 2.1, 2.1]}, "by_charge": {"+1": {"nearest_atoms_Å": {"O": [2.18, 2.18, 2.18, 2.19, 2.19, 2.19]}, "guest_off_its_site_Å": 0.0, "largest_move_of_a_host_atom_Å": 0.09, "the_cell's_moment_μB": 0, "highest_filled_orbital": {"eV": -0.24, "percent_on_the_guest": 0}, "lowest_empty_orbital": {"eV": 7.17, "percent_on_the_guest": 1}}}}, "DD-RSH-CAM": {"moments_and_shares": "Hirshfeld's and Voronoi's, in our DFT code", "nearest_atoms_of_the_replaced_atom_Å": {"O": [2.1, 2.1, 2.1, 2.1, 2.1, 2.1]}, "by_charge": {"+1": {"nearest_atoms_Å": {"O": [2.19, 2.19, 2.19, 2.19, 2.19, 2.19]}, "guest_off_its_site_Å": 0.0, "largest_move_of_a_host_atom_Å": 0.09, "the_cell's_moment_μB": 0, "highest_filled_orbital": {"eV": -0.25, "percent_on_the_guest": 0}, "lowest_empty_orbital": {"eV": 9.21, "percent_on_the_guest": 1}}, "0": {"nearest_atoms_Å": {"O": [2.22, 2.22, 2.22, 2.25, 2.25, 2.25]}, "guest_off_its_site_Å": 0.09, "largest_move_of_a_host_atom_Å": 0.23, "the_cell's_moment_μB": 1, "moment_on_the_guest_μB": 0.34, "highest_filled_orbital": {"eV": 6.8, "percent_on_the_guest": 28}, "lowest_empty_orbital": {"eV": 9.25, "percent_on_the_guest": 2}}}}}, "structure": {"host": {"relaxed_in": "r²SCAN", "relaxed_by": "our DFT code", "cell": {"a": 4.204}, "sites": [["Mg", "4a", 0, 0, 0], ["O", "4b", 0.5, 0.5, 0.5]], "starting_structure": "a measured one from the Crystallography Open Database"}, "defect_in_r²SCAN": {"supercell_vectors_Å": [[-6.306, 4.204, 6.306], [-6.306, -6.306, 4.204], [6.306, 4.204, 6.306]], "the_16_nearest_atoms_from_the_guest_by_charge_Å": {"+1": [["O", 0.0, 2.17, 0.0], ["O", 0.0, -2.17, 0.0], ["O", 0.0, 0.0, 2.17], ["O", -2.17, 0.0, 0.0], ["O", 2.17, 0.0, 0.0], ["O", 0.0, 0.0, -2.17], ["Mg", 0.0, -2.15, 2.15], ["Mg", 0.0, 2.15, 2.15], ["Mg", 0.0, 2.15, -2.15], ["Mg", 2.15, 0.0, 2.15], ["Mg", -2.15, 0.0, 2.15], ["Mg", 2.15, 2.15, 0.0], ["Mg", 2.15, -2.15, 0.0], ["Mg", 0.0, -2.15, -2.15], ["Mg", -2.15, 2.15, 0.0], ["Mg", -2.15, 0.0, -2.15]], "0": [["O", 0.11, -0.11, 2.21], ["O", 0.11, 2.21, -0.11], ["O", -2.22, -0.11, -0.12], ["O", 2.24, 0.0, 0.0], ["O", -0.01, 0.0, -2.24], ["O", -0.01, -2.24, 0.0], ["Mg", 0.01, 2.08, 2.08], ["Mg", -2.09, 2.08, -0.01], ["Mg", -2.09, -0.01, 2.08], ["Mg", 2.15, -0.03, -2.15], ["Mg", 2.18, 2.12, -0.04], ["Mg", 0.04, 2.12, -2.18], ["Mg", 2.15, -2.15, -0.03], ["Mg", 0.03, -2.15, -2.15], ["Mg", 2.18, -0.04, 2.12], ["Mg", 0.04, -2.19, 2.12]]}}}, "notes": {"on all the methods": ["Charges from +1 to −1 were calculated, in a supercell of 78 atoms whose images lie 9.9 Å apart. There, at one mean-value k-point, away from Γ, VASP relaxed 13 defect structures with PBEsol, and then, with r²SCAN, the best at each charge that the defect held. A relaxation stops, often at its first step in the second functional, once it is predicted to gain under 4 meV more in the first or 8 meV in the second (16 after its first step), and that gain is counted. One that runs out of steps may have up to 50 meV left. The size correction (after Kumagai and Oba) uses a static permittivity of 9.8. Of the structures in PBEsol, 4 began from random distortions, at a charge of +1. Where PBEsol left other forms near the best there, the lowest few were relaxed in r²SCAN too. That stage found no clearly lower state that is counted.", "The 4f electrons of Er are held in the core, so any band edge, level or trapping that they would bring is left out. At a charge of −1 the extra electrons spread widely from each of the search's usual starting structures that settled in PBEsol, whose conduction band lies too low. So three distorted starting structures were relaxed again at a k-point where that band lies 1.20 eV higher. None gave a settled structure with those electrons localised in the gap. A DX centre isn't ruled out.", "Only the nearest neighbours are listed, so longer bonds may be left out.", "Every value leaves out spin–orbit coupling, which in r²SCAN hardly changes the host's gap.", "The host was relaxed with its symmetry kept. On a coarser k-mesh that both codes took, VASP's gap with the supercell's PAW files differs from our DFT code's in HSE06 by −0.033 eV (−0.5%), and in DD-RSH-CAM by −0.105 eV (−1.2%). The conduction-band bottom is set by our DFT code's gap, so depths below it from VASP's cells would change by as much against VASP's own.", "DD-RSH-CAM's share of exact exchange comes from the electronic permittivity in r²SCAN, and wasn't made self-consistent. Fitted to the screening in the random-phase approximation on r²SCAN's bands, its inverse range is 1.47 Å⁻¹.", "The search can still miss a lower structure. In 91 settled defects of a random sample, twelve further random starting structures at each charge that they held lowered the least energy at some Fermi level by over 0.1 eV in 11, in r²SCAN's first supercell. The median of those falls was 0.4 eV (17% of the gap), and the largest 1.9 eV. Counting unstable charges too, 27 of 424 states fell by over 0.1 eV. This record's values include no such further random structures.", "To scale any error here, 0.1 eV is 1.5% of this crystal's gap in HSE06. The tests and other runs of ours that the methods' notes cite mostly used earlier builds of the programs."], "on r²SCAN": ["Aligned by the mean electrostatic potential, HSE06's valence-band top lies 0.84 eV below r²SCAN's, and its conduction-band bottom 0.04 eV above r²SCAN's, whose gap is 5.66 eV with the supercell's settings. Unless it is said below, a deep level stays put while those edges move, so its depth changes by that edge's shift.", "With r²SCAN, VASP also relaxed the states that are stable or nearly so in a larger supercell, of 160 atoms whose images lie 12.6 Å apart, and corrected them likewise. That changed their energies by −0.04 eV at +1, −0.02 eV at 0 with the electron trapped and −0.01 eV at 0 with the electron trapped in another way. The results include those changes, while the structures and the relaxation that follows a capture are the first cell's. Any other charge takes the change of the nearest one that was repeated without a trapped carrier. Counting from the valence-band top, the first cell alone gave (+1/0) at 6.26 eV.", "At the level (+1/0) the electron is localised on a single Er (one with 6 O neighbours). Its energy is taken from the orbital that it fills, in the distorted cell with that orbital empty, since r²SCAN would spread it out, and moves with the conduction-band bottom from r²SCAN to HSE06. It isn't known whether the defect can turn negative, since no starting structure put a second electron into the first one's distortion.", "At a charge of +1, it has 6 O at 2.17 Å, where Mg had 6 O at 2.10 Å. At a charge of 0 the defect has the localised electron. 66% of its orbital is on one Er. The Er's 6 bonds to O, of 2.17 Å, lengthen by 0.06 Å.", "At a charge of 0 the defect can capture a hole from the valence-band top, which frees 6.29 eV. The atoms then move, by 1.5 amu^½ Å in mass-weighted distance, and give 1.30 eV to phonons, so the emission peaks at 4.98 eV. Of that relaxation, 0.49 eV is the correction for the cell's size, mostly for the ions' polarisation beyond it. The motion and its forces are only those within the cell. By the forces that set off that motion, the phonons' mean energy is 72 meV, and so the Huang–Rhys factor is 18. That makes the band 0.72 eV wide at half its height in the cold, and 0.77 eV at 300 K. The two states' parabolas cross 4.8 eV up, which is the classical barrier to capture without light. Any error in HSE06's gap passes into these energies. Stiff modes rule the phonons' mean energy, so the Huang–Rhys factor is a lower bound. This isn't the light of a transition within Er's own d or f shells, which wasn't calculated. The hole is taken from its band's edge, though by this method it first traps itself in this crystal, by 0.33 eV, which would lower the zero-phonon line by as much. In our tests of an earlier version of this method in GaN, emission peaks were 0.15 to 0.9 eV too low, or 4 to 26% of its gap.", "HSE06 often makes so wide a gap too narrow, by a few tenths of an eV or, in the widest, by over 2 eV, so levels may lie further from one edge or both than is given, and one just inside the true gap may be missed. The edges' error also passes into the formation energies of charged states, and of those with a shallow or localised carrier.", "The formation energies count from the elements at 0 K, and not from a real growth, since a compound that limits that is held out so that predictions can be checked on it. So they don't tell how readily the defect forms, and may be below zero."], "on HSE06": ["Our DFT code then relaxed the perfect cell and two of the defect's structures in HSE06, on the same lattice. The perfect cell's atoms hardly moved. The valence-band top is the perfect cell's highest level, moved by HSE06's step from its k-point to the true top, and the gap of 6.5 eV is HSE06's by our DFT code.", "At each structure's end our DFT code searched for a lower electronic state, with the net spin free. The atoms were held in that search, so it can miss a state that is lower only once they have moved. For the states that count it found none more than 0.03 eV lower.", "With r²SCAN, VASP also relaxed the states that are stable or nearly so in a larger supercell, of 160 atoms whose images lie 12.6 Å apart, and corrected them likewise. That changed their energies by −0.04 eV at +1 and −0.02 eV at 0. HSE06 wasn't run in that cell, and its energies at those charges are given the same changes. Any other charge takes the change of the nearest one that was repeated without a trapped carrier. Where its own electron is spread and not trapped, that state takes the change of the one without it.", "As the Fermi level rises through the gap, the defect's charge goes from +1 to 0. (+1/0) is shallow: no deeper state of its electron was found, and a hydrogen-like model with a calculated band mass of 0.37 free-electron masses binds it by roughly 0.052 eV. No negative state was found to be stable in the gap (but no starting structure put a second electron into the first one's distortion).", "Counting from the valence-band top, the study from r²SCAN's energies, in the same gap, has (+1/0) at 6.29 eV. That study's energy at a charge of 0 isn't plain r²SCAN's, whose self-interaction tends to spread a carrier. The trapped electron's energy is taken from its orbital, as calculated in the same structure without that carrier.", "At a charge of +1, it has 6 O at 2.19 Å, where Mg had 6 O at 2.10 Å.", "The defect's own relaxation in HSE06 gained 0.02 eV at +1 and 0.01 eV at 0.", "A shallow level's depth isn't the hybrid's own, since the model takes the mass and permittivity that the study in r²SCAN used. HSE06 often makes so wide a gap too narrow, by a few tenths of an eV or, in the widest, by over 2 eV, so levels may lie further from one edge or both than is given, and one just inside the true gap may be missed."], "on DD-RSH-CAM": ["Our DFT code then relaxed the perfect cell and two of the defect's structures in DD-RSH-CAM, on the same lattice. The perfect cell's atoms hardly moved. The valence-band top is the perfect cell's highest level, moved by DD-RSH-CAM's step from its k-point to the true top, and the gap of 8.5 eV is DD-RSH-CAM's by our DFT code. DD-RSH-CAM's share of exact exchange falls from 100% at short range to 33% at long range, which is the inverse of the crystal's electronic permittivity, and is half way between at 0.3 Å.", "At each structure's end our DFT code searched for a lower electronic state, with the net spin free. The atoms were held in that search, so it can miss a state that is lower only once they have moved. For the states that count it found none more than 0.03 eV lower.", "With r²SCAN, VASP also relaxed the states that are stable or nearly so in a larger supercell, of 160 atoms whose images lie 12.6 Å apart, and corrected them likewise. That changed their energies by −0.04 eV at +1 and −0.02 eV at 0. DD-RSH-CAM wasn't run in that cell, and its energies at those charges are given the same changes. Any other charge takes the change of the nearest one that was repeated without a trapped carrier. Where its own electron is spread and not trapped, that state takes the change of the one without it.", "As the Fermi level rises through the gap, the defect's charge goes from +1 to 0. (+1/0) lies 8.45 eV above the valence-band top and 0.07 eV below the conduction-band bottom. No negative state was found to be stable in the gap (but no starting structure put a second electron into the first one's distortion).", "Counting from the valence-band top, the study from r²SCAN's energies, in HSE06's gap of 6.5 eV, has (+1/0) at 6.29 eV. That puts (+1/0) 0.25 eV below HSE06's conduction-band bottom. That study's energy at a charge of 0 isn't plain r²SCAN's, whose self-interaction tends to spread a carrier. The trapped electron's energy is taken from its orbital, as calculated in the same structure without that carrier.", "At a charge of +1, it has 6 O at 2.19 Å, where Mg had 6 O at 2.10 Å. At a charge of 0, with one unpaired electron and 34% of the atoms' spin on one Er, it has 6 O at 2.22 to 2.25 Å, where Mg had 6 O at 2.10 Å.", "The defect's own relaxation in DD-RSH-CAM gained 0.03 eV at +1 and 0.05 eV at 0.", "In our tests on oxides of Zn, Cd or main-group metals, DD-RSH-CAM's gap was usually wider than the measured one, in nine of them by 0.7 eV on average. So this gap may be too wide, and levels may lie nearer one edge or both than is given."]}, "run_times": ["HSE06 single point, with a search for lower states, in our DFT code (78 atoms): 170 s on 8 vCPUs (AMD EPYC).", "HSE06 relaxation, with a search for lower states, in our DFT code, 3 runs (78 atoms): 87 to 385 s each on 8 vCPUs (AMD EPYC, Intel Xeon).", "HSE06 band edges of the host in our DFT code (2 atoms): 5 s on 16 vCPUs (AMD EPYC).", "DD-RSH-CAM single point, with a search for lower states, in our DFT code (78 atoms): 275 s on 8 vCPUs (AMD EPYC).", "DD-RSH-CAM relaxation, with a search for lower states, in our DFT code, 3 runs (78 atoms): 150 to 912 s each on 8 vCPUs (AMD EPYC).", "DD-RSH-CAM band edges of the host in our DFT code (2 atoms): 6 s on 16 vCPUs (AMD EPYC).", "HSE06 single point of a reference in our DFT code, 2 runs (2 atoms): 24 to 30 s each on 8 vCPUs (AMD EPYC).", "r²SCAN single point, with a search for lower states, in our DFT code, 3 runs (78 atoms): 36 to 129 s each on 8 vCPUs (AMD EPYC, Intel Xeon).", "r²SCAN single point of a reference in our DFT code, 2 runs (2 atoms): 4 to 5 s each on 8 vCPUs (AMD EPYC)."]}